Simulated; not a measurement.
{"formula": "Ca3InP3", "space_group": "Pnma", "property": "point defect", "of": {"defect": "O on P's site", "site": ["P", "4c", 0.1028, 0.25, 0.8865]}, "method": {"name": "HSE06 supercell at one k-point, with the atoms held where r²SCAN left them after a search in PBEsol, and corrected for its size", "program": "VASP 6.6.1, with our DFT code for the band gap and the permittivities, and pydefect 0.10.1 for the correction"}, "notes": ["Only the nearest neighbours are listed, so longer bonds may be left out.", "The remaining notes are on the crystal's structure and ground state.", "The gap in r²SCAN is typically 20 to 30% too narrow, by our tests."], "values": {"host_band_gap_eV": 1.68, "stable_charges": [1, -1], "transition_levels": [{"charges": "+1/-1", "above_valence_band_eV": 0.7, "below_conduction_band_eV": 0.98}]}, "structure": {"cell": {"a": 12.064, "b": 4.145, "c": 13.512}, "sites": [["Ca", "4c", 0.0665, 0.25, 0.1016], ["Ca", "4c", 0.2698, 0.25, 0.2896], ["Ca", "4c", 0.3471, 0.25, 0.0053], ["In", "4c", 0.0508, 0.25, 0.7], ["P", "4c", 0.0511, 0.25, 0.367], ["P", "4c", 0.1028, 0.25, 0.8865], ["P", "4c", 0.2526, 0.25, 0.6287]], "relaxed_in": "r²SCAN", "starting_structure": "a calculated one from the Materials Project"}, "ground_state": {"method": "r²SCAN", "program": "our DFT code", "energy_above_hull_meV_per_atom": 0, "magnetic_order": "none"}, "notes_on_the_results": {"notes": ["Charges from +1 to −1 were calculated, in a supercell of 84 atoms whose images lie 12.1 Å apart. There, at one mean-value k-point, away from Γ, VASP relaxed 14 defect structures with PBEsol, and then, with r²SCAN, the best at each charge that the defect held. A relaxation stops, often at its first step in the second functional, once it is predicted to gain under 4 meV more in the first or 8 meV in the second, and that gain is counted. One that runs out of steps may have up to 50 meV left. The size correction (after Kumagai and Oba) uses a static permittivity of 16 to 22 by axis. Of three sites it is on the one that is lowest at a charge of +1, by 0.15 and 0.70 eV in PBEsol. Its other charges were started only there, and on another site its levels may differ.", "VASP then ran HSE06 on four of the defect's structures and on the perfect cell, with the atoms held. Those are the states that were stable in r²SCAN or might become so, and the hybrid hasn't tested any other charge. The valence-band top is the perfect cell's highest level, moved by r²SCAN's step from its k-point to the true top, and the gap of 1.7 eV is HSE06's by our DFT code.", "As the Fermi level rises through the gap, the defect's charge goes from +1 to −1. (+1/−1) lies 0.70 eV above the valence-band top and 0.98 eV below the conduction-band bottom. It takes more than one electron at once (negative U), and there the charge 0 lies 0.11 eV higher.", "Counting from the valence-band top, the study from r²SCAN's energies, in the same gap, has (+1/−1) at 0.66 eV.", "At a charge of +1, it has 1 In at 2.28 Å and 3 Ca at 2.36 to 2.49 Å, where P had 1 In at 2.60 Å and 6 Ca at 2.89 to 3.36 Å (of which 3 Ca are now 3.38 to 4.36 Å away), and lies 0.7 Å off the site. At a charge of −1, it has 4 Ca at 2.20 to 2.27 Å, where P had 1 In at 2.60 Å and 6 Ca at 2.89 to 3.36 Å (of which 2 Ca are now 4.12 Å away and 1 In is now 3.51 Å away), and lies 1.3 Å off the site."], "on_the_method": {"known_error": "Twenty donors' levels were 0.13 eV from measured ones on average, but the eight deeper than 0.1 eV were 0.3 off and the worst 1.2."}}, "run_times": {"this_property": ["Our DFT code, r²SCAN single point (28 atoms, 20 k-points): 23 s on 4 vCPUs (Intel Xeon 6975P-C).", "Our DFT code, HSE06 single point with band energies (28 atoms, 12 k-points, bands at 1 k-point): 2.0 min on 32 vCPUs (Intel Xeon).", "Our DFT code, r²SCAN single point with band energies (28 atoms, 32 k-points, bands at 4 k-points): 13 s on 16 vCPUs (Intel Xeon).", "Our DFT code, r²SCAN DFPT Γ-point phonons, permittivity and Born charges with their ground state (28 atoms, 40 k-points, 176-point k-mesh for the density and further k-points of its own for the field's response): 7.5 min on 16 vCPUs (AMD EPYC).", "pydefect, finite-size charge corrections, 17 runs: 2 to 4 s each on 4 vCPUs (AMD EPYC), summing to 41 s.", "Its runs, timed or not, include those on the perfect crystal, and the semilocal search for the defect's structures."]}}